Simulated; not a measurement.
{"formula": "BaMnPtO6", "space_group": "P312", "property": "Bader charges", "method": {"name": "r²SCAN, with Bader's analysis of the density", "program": "our DFT code", "known_error": "In our tests on over 100 crystals, our DFT code's and VASP's mean charges of an element differed by 0.01 e in the median, and by about 0.3 e at most, in perchlorates, where our DFT code's match a calculation with all the electrons."}, "notes": ["A Bader charge is not an oxidation state: in a salt it's usually smaller, and in an alloy it also counts how the atoms share the space.", "Our own script averages the atoms' charges, and gives any maximum of the density on a bond between two like atoms of a non-metal or metalloid to those atoms.", "The values leave out spin–orbit coupling.", "The remaining notes are on the crystal's structure and ground state.", "With spin–orbit coupling a gap in r²SCAN is usually too narrow, so it needn't be nearer the real one than the gap without.", "The magnetic orders were compared without spin–orbit coupling, which is strong on Pt, and can change which is lowest.", "r²SCAN can choose the wrong magnetic order, or give one to a crystal that really has none."], "caution": "The crystal's structure or ground state is in some doubt; see the notes after the results.", "structure": {"cell": {"a": 5.119, "c": 5.71}, "sites": [["Ba", "1a", 0, 0, 0], ["Mn", "1d", "1/3", "2/3", 0.5], ["Pt", "1f", "2/3", "1/3", 0.5], ["O", "6l", 0.0113, 0.3929, 0.6867]], "relaxed_in": "r²SCAN", "starting_structure": "a calculated one from the Alexandria database"}, "values": {"mean_charges_e": {"Ba": 1.71, "Mn": 2.01, "Pt": 1.93, "O": -0.94}, "mean_basin_volumes_Å3": {"Ba": 25.5, "Mn": 6.5, "Pt": 11.7, "O": 14.3}}, "ground_state": {"method": "r²SCAN", "program": "our DFT code", "energy_above_hull_meV_per_atom": 79, "magnetic_order": "antiferromagnetic"}, "notes_on_the_results": {"notes": ["The remaining notes are on the crystal's structure and ground state.", "Without a U, the gap in r²SCAN of a compound with moments on an open d shell can be several times too narrow."]}, "run_times": {"this_property": ["Our DFT code, r²SCAN single point with Bader charges (18 atoms, 256 k-points, spin-polarised): 26 s on 16 vCPUs (AMD EPYC)."]}}